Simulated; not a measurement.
{"property": "core-level binding energies and their shifts (XPS)", "surface": "hydroxylated monoclinic HfO₂(001), with 7.6 bridging OH per nm²", "species": "BF3 (boron trifluoride), adsorbed whole. 1 of its F is bonded to 1 Hf of the surface; its B is bonded to 1 O of the surface. It accepts 2 hydrogen bonds.", "structure_from": "r²SCAN+rVV10 in our DFT code relaxed it, after a search with a learned potential. It's the lowest structure found in which the adsorbate stays whole, and its reactions, which may lead lower, weren't searched for. In that functional it lies at -1.92 eV from the clean slab and the free adsorbate.", "series": ["Core levels after adsorption of the compounds MF3 on hydroxylated monoclinic HfO₂(001), with 7.6 bridging OH per nm², changing the central atom M", "Core levels after adsorption of BF3 on hydroxylated HfO₂, changing its form and face", "Core levels after adsorption of BF3 on monoclinic HfO₂(001), changing how the surface is ended"], "slab": "The slab was cut from the bulk crystal, with 4 trilayers, of which the lowest is held. Water was split on it, at places that were sought with the learned potential PET-MAD and ranked in r²SCAN+rVV10. Its back has the same ending, which is held too. Here its cell has 16 H, 72 O, 32 Hf, B and 3 F in all, on 1.06 nm², which makes 0.95 of the added species per nm².", "definition": "A binding energy is the energy that takes one electron out of that atom's core shell, with the other electrons relaxed and the nuclei held, as in the main line of an X-ray photoelectron spectrum (XPS). It counts from the clean face's vacuum level, with the substrate's own lines held where they are on the clean face, as spectra are aligned in practice. A measured spectrum counts from the sample's Fermi level, and so lies several eV lower, so it's the distances between the lines here, the substrate's included, that compare with one. A shift is this line less the other, so that a positive one is a higher binding energy. Its initial-state part is the change in the depth of the shell's Kohn–Sham level without a hole, and its final-state part is the rest, which is negative where the hole is better screened. Satellites, multiplets and vibrations are left out.", "method": "Plane-wave PAW DFT in VASP 6.6.1, in r²SCAN, HSE06 and PBEsol, all on that one structure, with a cutoff of 450 eV, real-space projectors, Gaussian smearing of 0.05 eV, the Γ point, and the Coulomb kernel cut off across the vacuum. The PAW files are H, O, Hf_sv_GW, B and F. Each energy is the difference of two self-consistent total energies, with and without the hole (ΔSCF). The hole is spherical and has no spin, and the rest of the core is frozen. The runs have no spin. The electron leaves the slab. Our own classical correction turns the thin slab, with a hole in every cell, into a thick solid with one hole. It treats the hole as a charge in a layered dielectric (after Komsa and Pasquarello, Phys. Rev. Lett. 110, 095505, 2013), whose permittivity is the slab's own answer to a field in r²SCAN. With a hole the bands' fillings are held, with few or no empty bands, so VASP's warnings of too few bands and of their order are expected. The energy is minimised until a step gains under 3 meV, or for at most 16 steps (twice, if those still gain over 30), in PBEsol from the ground state's orbitals, and then in each other functional from the last one's. That aims at the state which grows out of the ground state, though where the hole pulls an empty level down, electrons can drift into it. Charges are Bader's, from critic2, and count the hole's own. They're only a rough guide to a shift, since a hole makes its atom's basin swell, and the border between two atoms of one element moves easily. So a species' gain of Bader electrons overstates what the hole draws from the slab, most of all where its atom is bonded to the surface. A bond here is a distance within about 0.4 Å of the sum of two covalent radii.", "scale": "The calculation gives only differences, so each functional is made to match one measured line of each element, which no shift depends on: B 1s at 199.98 eV in BCl3 gas (as given by Beach, 1985); F 1s at 694.31 eV in HF gas (as given by Beach, 1985); Hf 4f7/2 at 14.2 eV from the Fermi level in hafnium (as given by the X-Ray Data Booklet), with HSE06 made to match r²SCAN on HfCl4 gas instead; O 1s at 539.9 eV in H2O gas (as given by Ozaki et al., 2016). ", "known_errors": "Our lab check was on OH, water and small molecules on oxides, half of them on TiO₂. r²SCAN missed 14 measured shifts between two lines of one element in one sample by 0.30 eV on average, or 11% of their mean size (HSE06 by 0.31 eV and PBEsol by 0.29 eV), and by 1.1 at most, and had the right sign in 14 of the 14 of 0.2 eV or more. It missed 4 distances between lines of unlike elements by 0.34 eV on average, or 0.16% (HSE06 by 0.26 eV and PBEsol by 0.53 eV), and by 0.5 at most. That met our own marks. It had no case like this one, with such a species on this sort of substrate, so these values' errors may be larger. A transition metal's own line in a compound is less sure: r²SCAN missed 6 measured shifts of Ti, Cr, Fe and Co between gases by 0.45 eV on average, or 18% (HSE06 by 0.30 eV). The scale of Hf is set in a metallic crystal, and carries over to other materials less well. On such scales r²SCAN's binding energies of gases were off from measurements by -0.1 to +0.1 eV for Sn, -1.2 to -0.3 eV for Ti, -1.1 to -0.3 eV for Cr, +0.3 to +0.4 eV for Fe and +0.2 to +0.9 eV for Co (at most 0.3%), and no other element was tested. A distance between such a line and another element's has that error too, and shifts between like compounds should be surer. On the molecules by which we chose the PAW files, r²SCAN's shifts differed on average from those of all-electron PySCF, whose whole core relaxes, by 0.10 eV for B (3%; 5 molecules; 0.12 eV in the final-state part alone), 0.03 eV for F (3%; 8 molecules; 0.01 eV in the final-state part alone), 0.04 eV for Hf (2%; 3 molecules; 0.25 eV in the final-state part alone) and 0.03 eV for O (2%; 8 molecules; 0.05 eV in the final-state part alone). In tests on a few insulators and semiconductors, a line moved by 0.03 eV on average and 0.16 at most with the holes twice as far apart, at the same coverage (21 holes, in PBEsol); by 0.03 eV on average and 0.10 at most with a thicker slab (9 holes, in PBEsol); by 0.01 eV on average and 0.08 at most with a finer k-mesh (15 holes, in PBEsol); by 0.03 eV on average and 0.13 at most with a cutoff of 600 eV and exact projectors (9 holes, in r²SCAN). Between our thin slabs of one compound, the distance of the substrate's own lines from each other varies by up to about 0.4 eV (0.7 in SrTiO₃). No shift of a surface species from a free molecule was checked against measurements, and such a one also has the error of the face's vacuum level. The lines are for this coverage, and include the field of the species in the other cells. In three PBEsol tests outside metals, a quarter of the coverage moved a line by 0.14 to 0.37 eV, or 14 to 27% of the species' change to the vacuum level. A line also depends on its structure: bonds 0.02 Å shorter moved one molecule's Hf 4f by 0.22 eV.", "substrate": {"about": "Its own lines are of a hole on one atom near the clean slab's middle, which is only 5 Å under its outermost atoms, moved by their initial-state shifts to the mean of that element's atoms there.", "binding_energy_eV": {"Hf 4f7/2": {"r²SCAN": 21.39, "HSE06": 21.39, "PBEsol": 21.0}, "O 1s": {"r²SCAN": 535.3, "HSE06": 535.31, "PBEsol": 535.4}}, "standard_deviation_of_those_atoms'_levels_in_r²SCAN_eV": {"Hf": 0.03, "O": 0.16}, "electronic_permittivity_in_the_slab's_middle_in_r²SCAN": 4.3, "change_of_the_vacuum_level_from_the_clean_face's_in_r²SCAN_eV": 0.6}, "lines": [{"line": "B 1s", "atom": "B1", "which_is": "B in BF3, bonded to 3 F, and to O of the surface", "atoms_like_it_with_itself": 1, "bond_lengths_ang": {"F": [1.38, 1.38, 1.5], "surface O": [1.46]}, "height_over_the_clean_face's_outermost_heavy_atom_ang": 1.2, "binding_energy_eV": {"r²SCAN": 199.28, "HSE06": 199.2, "PBEsol": 199.18}, "shifts": [{"from": "free BF3's B bonded to 3 F", "eV": {"r²SCAN": -3.63, "HSE06": -3.66, "PBEsol": -3.57}, "initial-state_part_in_r²SCAN_eV": -1.11, "final-state_part_in_r²SCAN_eV": -2.52}], "in_r²SCAN": {"bader_charge_without_and_with_the_hole_e": [2.45, 2.28], "species'_gain_of_bader_electrons_with_the_hole": 0.48, "correction_for_the_hole's_images_already_included_eV": 3.31}}, {"line": "F 1s", "atom": "F2", "which_is": "F in BF3, bonded to B, and to Hf of the surface", "atoms_like_it_with_itself": 1, "bond_lengths_ang": {"B": [1.5], "surface Hf": [2.23]}, "height_over_the_clean_face's_outermost_heavy_atom_ang": 1.0, "binding_energy_eV": {"r²SCAN": 691.33, "HSE06": 691.29, "PBEsol": 691.29}, "shifts": [{"from": "free BF3's F bonded to B", "eV": {"r²SCAN": -3.48, "HSE06": -3.52, "PBEsol": -3.5}, "initial-state_part_in_r²SCAN_eV": -1.09, "final-state_part_in_r²SCAN_eV": -2.39}], "in_r²SCAN": {"bader_charge_without_and_with_the_hole_e": [-0.81, -0.03], "species'_gain_of_bader_electrons_with_the_hole": 0.16, "correction_for_the_hole's_images_already_included_eV": 3.25}}, {"line": "F 1s", "atom": "F3", "which_is": "F in BF3, bonded to B", "atoms_like_it_with_itself": 2, "bond_lengths_ang": {"B": [1.38]}, "hydrogen_bonds": ["accepted from O, 2.04 Å from the H"], "height_over_the_clean_face's_outermost_heavy_atom_ang": 1.9, "binding_energy_eV": {"r²SCAN": 691.22, "HSE06": 691.18, "PBEsol": 691.21}, "shifts": [{"from": "free BF3's F bonded to B", "eV": {"r²SCAN": -3.59, "HSE06": -3.63, "PBEsol": -3.58}, "initial-state_part_in_r²SCAN_eV": -1.83, "final-state_part_in_r²SCAN_eV": -1.76}], "in_r²SCAN": {"bader_charge_without_and_with_the_hole_e": [-0.84, -0.01], "species'_gain_of_bader_electrons_with_the_hole": 0.13, "range_of_the_like_atoms'_initial-state_shifts_from_this_one_eV": [0.0, 0.25], "correction_for_the_hole's_images_already_included_eV": 3.44}}, {"line": "Hf 4f7/2", "atom": "Hf4", "which_is": "surface Hf bonded to 6 O, and to F of the species", "atoms_like_it_with_itself": 1, "bond_lengths_ang": {"O": [2.05, 2.07, 2.1, 2.11, 2.16, 2.21], "species F": [2.23]}, "height_over_the_clean_face's_outermost_heavy_atom_ang": -1.2, "binding_energy_eV": {"r²SCAN": 21.85, "HSE06": 21.88, "PBEsol": 21.44}, "shifts": [{"from": "the substrate's own line", "eV": {"r²SCAN": 0.46, "HSE06": 0.49, "PBEsol": 0.44}, "initial-state_part_in_r²SCAN_eV": 0.21, "final-state_part_in_r²SCAN_eV": 0.25}], "in_r²SCAN": {"bader_charge_without_and_with_the_hole_e": [2.67, 2.82], "correction_for_the_hole's_images_already_included_eV": 2.93}}, {"line": "O 1s", "atom": "O5", "which_is": "surface O bonded to 2 Hf, and to B of the species", "atoms_like_it_with_itself": 1, "bond_lengths_ang": {"Hf": [2.15, 2.16], "species B": [1.46]}, "hydrogen_bonds": ["accepted from O, 1.88 Å from the H"], "height_over_the_clean_face's_outermost_heavy_atom_ang": -0.1, "binding_energy_eV": {"r²SCAN": 536.38, "HSE06": 536.41, "PBEsol": 536.45}, "shifts": [{"from": "the substrate's own line", "eV": {"r²SCAN": 1.08, "HSE06": 1.1, "PBEsol": 1.05}, "initial-state_part_in_r²SCAN_eV": 0.27, "final-state_part_in_r²SCAN_eV": 0.81}], "in_r²SCAN": {"bader_charge_without_and_with_the_hole_e": [-1.45, -0.86], "correction_for_the_hole's_images_already_included_eV": 3.07}}], "agreement_of_the_functionals": {"shifts_whose_sign_they_agree_on": 5, "shifts_whose_sign_they_disagree_on": 0, "their_mean_span": "0.06 eV, or 2% of the shifts' mean size"}, "clean_face's_top_atoms'_binding_energies_in_r²SCAN_eV": ["O bonded to H and 2 Hf, 0.0 Å deep: 536.45", "Hf bonded to 6 O, 1.2 Å deep: 21.38", "Hf bonded to 7 O, 1.5 Å deep: 21.54", "O bonded to 2 Hf, 0.3 Å deep: 534.67", "O bonded to 3 Hf, 1.7 Å deep: 535.20", "O bonded to 4 Hf, 2.8 Å deep: 535.68", "O bonded to H and 2 Hf, 0.7 Å deep: 536.60"], "structure": {"about": "In Å, with z along the outward normal. The atoms with lines are numbered, and the rest of the species and the slab's nearest atoms follow.", "cell_ang": [[10.179, 0.0, 0.0], [0.0, 10.368, 0.0], [0.0, 0.0, 23.0]], "atoms": ["B1 0.00 0.00 0.00", "F2 1.43 -0.39 -0.25", "F3 -0.60 -1.02 0.71", "Hf4 1.10 -0.95 -2.38", "O5 -0.49 0.10 -1.37", "F -0.01 1.17 0.73", "H 0.28 2.39 -0.45", "H -1.66 -1.38 -1.45", "H 0.11 -2.60 -0.38", "O 2.28 0.63 -2.96", "O 0.53 -2.37 -3.77", "O 2.93 -1.92 -2.05", "O 0.25 -2.57 -1.33", "Hf -1.06 1.66 -2.73", "O -0.01 0.13 -3.95", "H 3.48 -1.37 -1.45", "O 0.29 2.60 -1.40", "O -2.26 -2.00 -1.90", "O -2.79 0.59 -2.96", "Hf 1.59 1.24 -4.93", "Hf -1.01 -3.61 -2.70", "Hf -0.63 -1.39 -5.38"]}, "run_times": ["the ground state of a slab in VASP, in PBEsol and then r²SCAN and then HSE06, with its answer to a field (124 atoms): 2,343 s on 16 vCPUs (AMD EPYC).", "a core hole of a slab in VASP, in PBEsol and then r²SCAN and then HSE06, 5 runs (124 atoms): 1,130 to 1,511 s each on 16 vCPUs (AMD EPYC, Intel Xeon)."]}